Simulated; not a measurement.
{"formula": "Y3Ga4Al2", "space_group": "C2/m", "property": "orbital make-up of the electronic states", "method": {"name": "r²SCAN, with Löwdin's projections of the states", "program": "our DFT code", "known_error": "In our tests on 61 crystals, our DFT code and VASP agreed within 0.05 eV on a centre and 1 point on a share nine times in ten, but another choice of orbitals often changes a share by 10 to 60% of itself, and typically moves a centre by 0.1 eV, or by 0.3 for an early metal's d and 0.7 for a metal's p."}, "notes": ["Our DFT code projects the states on free atoms' orbitals, made orthogonal by Löwdin's method, and our own script averages over energy, so counts and shares are approximate.", "A shell's centre is the mean energy of the middle 80% of its filled states, over all its element's atoms, and its marks are the means around their 10% and 90% points. Its count includes its share of the bonds, so a formally empty shell has one too.", "Energies are from the Fermi level, and states are counted down to −17 eV. A shell may have gaps between its marks, so its centre is a mean and needn't be a level. Weight in a distant band can pull a mark far out, and the centre too.", "Densities of states are of both spins, and are converged to about 5%, except beside narrow peaks and in dips. Those at the Fermi level are averaged over about 0.1 eV, so beside a steep edge they take in its tail.", "The rest of the states lies in shells that aren't named, such as most elements' outer s, or in no orbital, as between the atoms. Most metals' empty p shells aren't projected on, so their neighbours' counts and shares take in part of that weight.", "The d shell of Y is wide enough to take in part of the neighbours' states, so its weight in the filled states and at the Fermi level can be too high."], "values": {"filled_shells": {"Y 4d": {"electrons_per_atom": 2.0, "centre_eV": -1.91, "lower_mark_eV": -6.5, "upper_mark_eV": -0.3}, "Ga 4s": {"electrons_per_atom": 1.0, "centre_eV": -7.19, "lower_mark_eV": -9.1, "upper_mark_eV": -3.6}, "Ga 4p": {"electrons_per_atom": 2.4, "centre_eV": -2.67, "lower_mark_eV": -6.7, "upper_mark_eV": -0.7}, "Al 3p": {"electrons_per_atom": 2.2, "centre_eV": -2.8, "lower_mark_eV": -7.4, "upper_mark_eV": -0.6}}, "states_at_the_fermi_level_per_eV_per_atom": 0.36, "mean_states_per_eV_per_atom_in_ranges_from_the_fermi_level": {"−1.5 to 0 eV": 0.56, "−0.3 to 0 eV": 0.39, "0 to 0.3 eV": 0.38, "0 to 1.5 eV": 0.26}, "shares_at_the_fermi_level_percent": {"Y 4d": 63, "Ga 4p": 19, "Al 3p": 13, "Ga 4s": 2, "the rest": 3}, "states_at_the_fermi_level_per_eV_per_atom_of_its_element": {"Y 4d": 0.68, "Ga 4s": 0.012, "Ga 4p": 0.16, "Al 3p": 0.21}}, "structure": {"cell": {"a": 11.033, "b": 4.217, "c": 8.402, "beta": 102.25}, "sites": [["Y", "2a", 0, 0, 0], ["Y", "4i", 0.3354, 0, 0.3316], ["Ga", "4i", 0.0585, 0, 0.3923], ["Ga", "4i", 0.2825, 0, 0.9494], ["Al", "4i", 0.3885, 0, 0.722]], "relaxed_in": "r²SCAN", "starting_structure": "a calculated one from the Alexandria database"}, "ground_state": {"method": "r²SCAN", "program": "our DFT code", "energy_above_hull_meV_per_atom": 18, "magnetic_order": "none"}, "notes_on_the_results": {"notes": ["Within 1.5 eV of the Fermi level the density of states, per eV and atom and averaged over about 0.1 eV, is highest (0.67) at −0.45 eV. Within 1.5 eV of the Fermi level it is lowest (0.082) at +1.20 eV."]}, "run_times": {"this_property": ["Our DFT code, r²SCAN single point with density of states (9 atoms, 405 k-points, 2,312-point k-mesh for the density of states): 57 s on 16 vCPUs (AMD EPYC)."]}}